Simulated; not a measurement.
{"compound": "Mn(C13H9)(CO)3", "formula": "C16H9MnO3", "g_per_mol": 304.2, "ligands_with_charges_guessed_from_their_bond_lengths": {"C13H9": "c1ccc2c(c1)cc1cccc[c-]12, bound by 5 C", "CO": "[C-]#[O+], bound by 1 C"}, "crystal": "The start is a measured structure (at 173 K, Decken et al., 2002, doi:10.1021/om020013g; COD 4076776). As it's used here, it's in P2_12_12_1 and is made of molecules, with 8 C16H9MnO3 in a primitive cell.", "method": "Plane-wave PAW DFT in VASP 6.6.1, at 520 eV, without spin–orbit coupling. rev-vdW-DF2 relaxed the crystal, with its cell and in its starting symmetry unless a mode at Γ proved clearly unstable, and the free molecule. r²SCAN-D4, r²SCAN+rVV10 and, in all but the dearest crystals, PBE0-D4 are single points on those structures. The compound is taken to stay this crystal and to evaporate whole: melting, other crystal forms, the loss of a ligand and decomposition weren't calculated, so a value doesn't show that it can be sublimed. Each molecule is in a cube that keeps it over 9 Å from its images, with a dipole correction. The crystal's k-mesh is 2×2×1 for its energies, in a primitive cell of 8.6×10.1×29.5 Å, and repeats over at least 10.5 Å for its relaxation. PBE0's exact exchange is cut off at 7 Å in both phases. No larger or smaller molecule was tried in the vapour. Its vibrations weren't calculated, so it has no vapour pressure, and the crystal's stability is untested.", "known_errors": ["In a check against measurements, rev-vdW-DF2 met our marks for enthalpies and temperatures, but missed our mark for changes between like compounds. They're mostly halides, carbonyls, cyclopentadienyls and β-diketonates, with no amide or alkoxide. Some vibrations, single points and gases' shapes were redone after its first scores.", "On 69 measured crystals the enthalpy's mean error was 13% in rev-vdW-DF2, 13% in r²SCAN-D4, 19% in r²SCAN+rVV10 and 11% in PBE0-D4, with biases of +8%, +3%, +17% and +3%. Part of that is the measurements', as two of one compound differ by 13% on average, in the 39 that have several. In rev-vdW-DF2 the change between 92 like pairs was off by 14 kJ/mol (81% of its mean size), with the right sign in 40 of the 53 changes of 10 kJ/mol or more.", "On 29, the kelvins at which a measured pressure is reached were off by 8%, 12%, 8% and 12%, in that order of methods, and the pressures by a mean 1.0, 1.6, 1.0 and 1.7 powers of ten. For the 16 metal-organics, hypothetical packings included, log10 of the calculated pressure over the measured one averaged +1.2, +1.9, +0.1 and +2.4, and 9 M(acac)3's entropies of sublimation were 12 to 20% too high, which r²SCAN+rVV10's high enthalpies offset.", "Hypothetical packings were off by 24% in 25 enthalpies and 15% in 6 temperatures, in rev-vdW-DF2. The worst temperature, ZrBr4's, was off by -44%.", "A second DFT program, our DFT code, repeated 44 early crystals' static energies on the same structures. It differed by a mean 1.5% in r²SCAN+rVV10, but was always lower in rev-vdW-DF2: by 4 to 7% for compounds with carbon, and by up to 18% for halides.", "In small crystals, 680 eV (six tested) or finer grids (five) moved the static energies by 0.6% at most. Another 3 Å on the least vacuum and the mesh's least repeat (eleven) moved them by up to 0.3%, or 2% in SbI3. A larger cell for the vibrations moved six crystals' entropies by up to 1.6%, and their lowest optical modes by up to 7%, but in 39 whose first cell had forces of over 0.04 eV/Å it moved the entropy by up to 6%, and in 17 of those a low mode by 10 to 58%. ", "For a random 30 early molecules of over 35 atoms, a longer search of the gas's shapes, from another seed, gained at most 0.6 kJ/mol (0.3% of the static energy). "], "spin": {"net_unpaired_electrons": "0", "about": "No other spin of the crystal's own molecule was calculated."}, "sublimation": [{"change": "Mn(C13H9)(CO)3, crystal → Mn(C13H9)(CO)3, gas", "static_energy_kJ_per_mol": {"rev-vdW-DF2": 109.6, "r²SCAN-D4": 103.3, "r²SCAN+rVV10": 115.3, "PBE0-D4": 101.5, "range": "13.8 kJ/mol, 13% of their mean size"}, "enthalpy_at_298_K_kJ_per_mol_guessed_as_2RT_less": {"rev-vdW-DF2": 104.7, "r²SCAN-D4": 98.3, "r²SCAN+rVV10": 110.4, "PBE0-D4": 96.6, "range": "13.8 kJ/mol, 13% of their mean size"}}], "parts_of_the_first_static_energy_kJ_per_mol": {"parting_the_rigid_molecules_in_rev-vdW-DF2": 112.2, "their_relaxing_in_the_gas_in_rev-vdW-DF2": -2.6, "the_D4_term_of_r²SCAN-D4": 64.0, "the_D4_term_of_PBE0-D4": 108.2}, "in_rev-vdW-DF2": {"mean_bonds_Å": {"measured": {"Mn–C": 2.032}, "relaxed_crystal": {"Mn–C": 2.033}, "gas": {"Mn–C": 2.036}}, "crystal": {"density_g_per_cm3": 1.567, "short_contacts_between_molecules_Å": {"O···H": 2.31, "C···H": 2.64, "C···C": 3.22, "Mn···C": 4.36}, "space_group": "P2_12_12_1", "hall_symbol": "P 2ac 2ab", "cell_Å_and_degrees": [8.626, 10.128, 29.516, 90.0, 90.0, 90.0], "fractional_sites": "Mn 0.0074 0.3044 0.1475; Mn 0.5574 0.7581 0.1004; O 0.1222 0.5791 0.1438; O 0.7984 0.3191 0.0690; O 0.7381 0.3471 0.2066; O 0.8931 0.8030 0.1123; O 0.5144 0.5762 0.1772; O 0.5661 0.5345 0.0367; C 0.0724 0.4716 0.1453; C 0.8837 0.3160 0.0999; C 0.8461 0.3341 0.1831; C 0.1156 0.2026 0.2738; C 0.2526 0.1643 0.0438; C 0.2406 0.2897 0.2637; C 0.3623 0.2546 0.0624; C 0.0388 0.1341 0.2404; C 0.1393 0.1070 0.0701; C 0.2909 0.3092 0.2199; C 0.3594 0.2887 0.1076; C 0.0312 0.0958 0.1528; C 0.0876 0.1511 0.1946; C 0.1338 0.1382 0.1171; C 0.2152 0.2394 0.1844; C 0.2446 0.2308 0.1359; C 0.7608 0.7800 0.1075; C 0.5340 0.6482 0.1468; C 0.5668 0.6221 0.0625; C 0.4984 0.8917 0.9743; C 0.4127 0.9766 0.2046; C 0.6161 0.9806 0.9891; C 0.5396 0.0561 0.1902; C 0.3982 0.8318 0.0042; C 0.3349 0.8944 0.1753; C 0.6346 0.0102 0.0343; C 0.5907 0.0534 0.1460; C 0.3248 0.8183 0.0903; C 0.4111 0.8621 0.0512; C 0.3819 0.8907 0.1290; C 0.5317 0.9517 0.0661; C 0.5130 0.9699 0.1147; H 0.0803 0.1904 0.3091; H 0.2604 0.1388 0.0080; H 0.2985 0.3411 0.2915; H 0.4512 0.2965 0.0403; H 0.9440 0.0661 0.2484; H 0.0578 0.0357 0.0557; H 0.3884 0.3745 0.2125; H 0.4449 0.3568 0.1219; H 0.9399 0.0223 0.1496; H 0.4880 0.8713 0.9382; H 0.3756 0.9829 0.2399; H 0.6920 0.0264 0.9639; H 0.5952 0.1215 0.2148; H 0.3081 0.7639 0.9925; H 0.2364 0.8349 0.1867; H 0.7229 0.0804 0.0455; H 0.6862 0.1161 0.1347; H 0.2245 0.7533 0.0901"}, "gas": {"Mn(C13H9)(CO)3": {"search": "The learned potential OrbMol-v2 relaxed 24 shaken starts, with any groups turned, and no other isomer tried. DFT relaxed the shape that it has in the crystal's start, and the potential's lowest. They ended within 0.3 kJ/mol. One ring was then turned halfway to its next atom and it was relaxed again, which gained under 0.3 kJ/mol, if anything.", "ligand_atoms_at_bonding_distance": "Mn has 8 C", "dipole_D": 4.27, "structure_Å": "Mn 0.388 -0.138 -0.581; O 2.021 -2.373 0.455; O -0.212 -1.511 -3.112; O 2.691 1.209 -1.820; C 1.382 -1.492 0.035; C 0.039 -0.969 -2.109; C 1.781 0.663 -1.333; C 1.504 2.819 1.851; C -3.283 -1.667 -0.280; C 1.492 1.732 2.771; C -2.697 -2.193 0.905; C 0.716 2.820 0.724; C -2.829 -0.503 -0.855; C 0.684 0.636 2.569; C -1.651 -1.552 1.529; C -1.067 1.415 -0.582; C -0.146 1.712 0.486; C -1.759 0.200 -0.232; C -0.157 0.609 1.425; C -1.166 -0.337 0.976; H 2.157 3.670 2.051; H -4.113 -2.206 -0.742; H 2.137 1.775 3.650; H -3.088 -3.122 1.323; H 0.731 3.659 0.025; H -3.287 -0.106 -1.764; H 0.672 -0.192 3.281; H -1.209 -1.955 2.443; H -1.300 2.063 -1.423"}}}, "run_times": ["r²SCAN single point on a molecule, to choose its spin, in VASP (29 atoms): 96 s on 16 vCPUs (AMD EPYC).", "rev-vdW-DF2 relaxation of a crystal and its cell in VASP, 3 runs (232 atoms): 6,813 to 10,979 s each on 32 vCPUs (AMD EPYC).", "single points on a crystal, up to r²SCAN+rVV10, in VASP (232 atoms): 1,202 s on 32 vCPUs (Intel Xeon).", "single points on a crystal, up to PBE0, in VASP (232 atoms): 16,156 s on 32 vCPUs (AMD EPYC).", "rev-vdW-DF2 single point on a molecule in its crystal's shape, in VASP, 2 runs (29 atoms): 183 to 294 s each on 16 vCPUs (AMD EPYC, Intel Xeon).", "a search of a molecule's shapes, with the learned potential OrbMol-v2 (29 atoms): 90 s on 8 vCPUs (AMD EPYC).", "rev-vdW-DF2 relaxation of a molecule in VASP, 3 runs (29 atoms): 935 to 1,972 s each on 16 vCPUs (AMD EPYC).", "single points on a molecule, up to r²SCAN+rVV10, in VASP (29 atoms): 401 s on 16 vCPUs (AMD EPYC).", "single points on a molecule, up to PBE0, in VASP (29 atoms): 328 s on 16 vCPUs (Intel Xeon)."]}